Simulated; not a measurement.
{"formula": "NbPd2Zn", "space_group": "P4/mmm", "property": "Bader charges", "method": {"name": "r²SCAN, with Bader's analysis of the density", "program": "our DFT code", "known_error": "In our tests on over 100 crystals, our DFT code's and VASP's mean charges of an element differed by 0.01 e in the median, and by about 0.3 e at most, in perchlorates, where our DFT code's match a calculation with all the electrons."}, "notes": ["A Bader charge is not an oxidation state: in a salt it's usually smaller, and in an alloy it also counts how the atoms share the space.", "Our own script averages the atoms' charges, and gives any maximum of the density on a bond between two like atoms of a non-metal or metalloid to those atoms.", "Electrons between the atoms, as in an electride, count as an atom's unless the density has a maximum there."], "values": {"mean_charges_e": {"Nb": 0.99, "Pd": -0.7, "Zn": 0.41}, "mean_basin_volumes_Å3": {"Nb": 14.3, "Pd": 17.2, "Zn": 11.3}}, "structure": {"cell": {"a": 2.842, "c": 7.429}, "sites": [["Nb", "1a", 0, 0, 0], ["Pd", "2h", 0.5, 0.5, 0.2694], ["Zn", "1b", 0, 0, 0.5]], "relaxed_in": "r²SCAN", "starting_structure": "a calculated one from the Open Quantum Materials Database"}, "ground_state": {"method": "r²SCAN", "program": "our DFT code", "energy_above_hull_meV_per_atom": 5, "magnetic_order": "none"}, "run_times": {"this_property": ["Our DFT code, r²SCAN single point with Bader charges (4 atoms, 3,468 k-points): 24 s on 4 vCPUs (AMD EPYC)."]}}